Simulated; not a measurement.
{"formula": "Ga2O3", "space_group": "Pbcn", "property": "self-trapping of a carrier as a small polaron", "of": {"carrier": "electron"}, "method": {"name": "r²SCAN supercell at one k-point, searched from several distortions in PBEsol, with the carrier's self-interaction avoided by taking its energy from an orbital of the distorted, neutral cell and its forces from a run with a twentieth of it", "program": "VASP 6.6.1, with our DFT code for the permittivities", "known_error": "In 34 cases in oxides and halides, of which only three were free holes, it agreed with measurement on whether a carrier traps itself."}, "notes": ["A starting distortion around a single atom was calculated for Ga, and for no other element.", "The remaining notes are on the crystal's structure and ground state.", "The gap in r²SCAN is typically 20 to 30% too narrow, by our tests."], "caution": "The crystal's structure or ground state is in some doubt; see the notes after the results.", "structure": {"cell": {"a": 7.351, "b": 4.996, "c": 5.11}, "sites": [["Ga", "8d", 0.1138, 0.2473, 0.0286], ["O", "4c", 0, 0.9525, 0.25], ["O", "8d", 0.1538, 0.3925, 0.3971]], "relaxed_in": "r²SCAN", "starting_structure": "a calculated one from the Materials Cloud three-dimensional crystals database, as copied in the data set Massive Atomic Diversity"}, "values": {"trapping_energy_eV": 0.0}, "ground_state": {"method": "r²SCAN", "program": "our DFT code", "energy_above_hull_meV_per_atom": 77, "magnetic_order": "none"}, "notes_on_the_results": {"notes": ["The supercell has 80 atoms, and its images lie 10.0 Å apart. In that cell, at one mean-value k-point, away from Γ, VASP relaxed two starting distortions with PBEsol, in which none bound the electron, and then the likeliest of them with r²SCAN. In r²SCAN, at that k-point, the undistorted cell's lowest empty orbital is 53% on Ga and 47% on O, counting only what lies within spheres about the atoms, which would miss much of it if it is s-like.", "No self-trapped electron was found. From the likeliest starting structure it spread too far to count as localised in both functionals, even when the forces that it exerts on the atoms were artificially increased. So the trapping energy is given as 0. A large polaron, wider than the cell, isn't ruled out.", "The remaining notes are on the crystal's structure and ground state.", "The crystal lies 77 meV per atom above another structure of this formula, a measured one (COD 2004987) in space group C2/m."]}, "run_times": {"this_property": ["Our DFT code, r²SCAN single point (20 atoms, 75 k-points): 8 s on 4 vCPUs (AMD EPYC).", "Our DFT code, r²SCAN DFPT Γ-point phonons, permittivity and Born charges with their ground state (20 atoms, 75 k-points, further k-points of its own for the field's response): 37 s on 16 vCPUs (AMD EPYC).", "pydefect, finite-size charge corrections: 2 s on 4 vCPUs (AMD EPYC)."]}}